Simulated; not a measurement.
{"formula": "KCaRu2O8", "space_group": "P-3m1", "property": "magnetic ground state among collinear orders", "method": {"name": "r²SCAN", "program": "dft", "known_error": "On oxides and halides that come out as metals without a U in our tests, it told rightly whether a magnet has a net moment or is an antiferromagnet in 25 of 44, and gave moments to 32 of 38 that have no magnetic order. Its competing phases and elements may have used any of our builds. Put on one zero, their energies agreed within 0.13 meV per atom in nine of ten, but about one magnetic run in fifty ended in another state."}, "notes": ["The moments are spins alone, and a site's is that within a sphere whose radius is about 0.4 of its atom's shortest bond. That holds only a third to three quarters of a 4d or 5d ion's spin.", "A label such as O1 counts that element's sites, in the structure's order.", "The polarisation is averaged over about 0.1 eV.", "Without a U, r²SCAN can turn an insulating oxide or halide with moments into a metal.", "r²SCAN can give a metal moments that are too large, or that the real one lacks, and can choose the wrong order."], "caution": "Some of these results are doubtful; see the notes after them.", "structure": {"cell": {"a": 5.868, "c": 7.513}, "sites": [["K", "1a", 0, 0, 0], ["Ca", "1b", 0, 0, 0.5], ["Ru", "2d", "1/3", "2/3", 0.2205], ["O", "2d", "1/3", "2/3", -0.0087], ["O", "6i", 0.1711, 0.8289, 0.2983]], "relaxed_in": "r²SCAN", "starting_structure": "a calculated one from the Alexandria database"}, "values": {"magnetic_order": "ferromagnetic", "kind_of_order_is_decided_in_this_method": false, "net_moment_μB_per_formula_unit": 3.0, "magnetisation_T": 0.16, "site_moments_μB": {"Ru": 0.58, "O1": 0.16, "O2": 0.12}, "spin_polarisation_at_fermi_level_percent": 100, "whole_band_gap_of_the_insulating_spin_eV": 3.04, "list_of_orders": [{"order": "parallel spins", "energy_meV_per_magnetic_atom": 0}, {"order": "spins opposed in all of the Ru–Ru pairs at 4.74 Å and none at 5.40 Å", "energy_meV_per_magnetic_atom": 1.0}, {"order": "spins opposed in none of the Ru–Ru pairs at 4.74 Å and all at 5.40 Å", "energy_meV_per_magnetic_atom": 6.6}, {"order": "spins opposed in all of the Ru–Ru pairs at 4.74 Å and all at 5.40 Å", "energy_meV_per_magnetic_atom": 8.1}]}, "ground_state": {"method": "r²SCAN", "program": "dft", "energy_above_hull_meV_per_atom": 72}, "notes_on_the_results": {"notes": ["By their coarse meshes of k-points, the list's energies can be several meV off.", "The magnetic order is undecided, since the lowest states are too close to rank with confidence. One of them has opposed spins and no net moment, and the values are for another.", "This is the lowest state found from 12 collinear starts. The list's distances and energies, per Ru, are from rougher runs with fewer k-points, on the structure relaxed from parallel spins. The list leaves out further states, from +8.9 up.", "The ground state's Fermi level lies about 0.1 eV below a gap of about 0.7 eV, with 1 hole between them for every 12 atoms. It is a half-metal, with its gap in the minority spin.", "The ground state leaves out spin–orbit coupling, which is strong on Ru, and can change or remove the moments, and with them the order and any gap."]}}